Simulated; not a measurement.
{"subject": "A step of wet etching: the Ge–H bond of GeH(GeH₃)₂–H, attacked in water by HF₂⁻, with 4 further water molecules", "context": "The cluster is a free molecule that stands for one site of germanium, with no lattice to hold it. The etchant is met in buffered and dilute HF. Clusters and etchants are crossed systematically, so this needn't be a workable etch, and one step's rate isn't a film's etch rate.", "cluster_smiles": "[GeH3][GeH:1]([GeH3])[H:2]", "etchant_smiles": "[F-:3].F", "numbered_atoms": "1 is the centre, 2 leaves it, and 3 or an atom like it attacks. Protons on N, O, S and halogens are free to move, so the names are of the starting forms.", "total_charge": -1, "method": {"search": "A learned potential (OrbMol-v2), with a correction for the solvent that we fitted to DFT, searched at random for the complexes, intermediates and saddles, with protons passing directly or by way of the other molecules. It kept only paths on which the named etchant breaks the named bond, though a water may bind the centre too, and which leave the cluster's other bonds whole. So an attack by another of the molecules, on another bond or on a capping group may be faster. Most of that search ran on a quicker network that we taught to copy the potential, which then refined the lowest. All structures are closed shells, so no path by way of radicals, or of the solid's own electrons and holes, was searched.", "structures_and_vibrations": "B3LYP-D4 in PySCF, in a C-PCM continuum of water with SMD's radii (but at least 2 Å for metals), then converged the lowest candidates, followed each saddle downhill to both its ends by relaxations in short steps, and gave the vibrations, by differences of its forces. Its basis is def2-SVP on H to F, and def2-TZVP on heavier atoms without the main groups' f functions, with diffuse functions on N, chalcogens and halogens. Every structure, vibration and energy here is from DFT or beyond. ", "energies": "Final energies are single points by PySCF, in the def2-TZVPD basis with density fitting, in SMD's continuum of water at 25 °C, with SMD18's radii for Br and I and at least 2 Å for each metal. Elements past Kr have def2's scalar-relativistic core potentials, and there is no other relativity, no spin–orbit coupling and no counterpoise correction. The second continuum is C-PCM, with 1.2 times the van der Waals radii (1.32 Å for H, and at least 2.4 Å for metals) and no surface tensions. The values in a vacuum are on the same structures. There most ions with two or more negative charges don't bind their last electrons, which only the basis holds in. CCSD(T) is a composite estimate of its basis limit in a vacuum, with ωB97M-V's solvation energy added: Hartree–Fock in quadruple zeta, MP2's correlation extrapolated from triple and quadruple zeta (both by PySCF), and Psi4's DLPNO-CCSD(T) less its local MP2 in triple zeta, with its normal cut-offs, but for a tight one on pairs and looser ones on triples. The bases are jun-cc-pV(n+d)Z for H, B to F and Al to Cl, cc-pwCVnZ for the d block, and aug-cc-pwCVnZ less its highest diffuse shell for the heavier p block, with core potentials from Cu on. The d block's outer cores and the heavier p block's d shells are correlated, and other cores are frozen. On 14 small reactions of ours, the local approximation was 0.014 eV (0.6% of their mean size) from canonical CCSD(T) on average, and at most 0.04 eV (3%), and bound every complex a little too weakly.", "charges_and_bond_orders": "Charges, Wiberg's bond orders (both in intrinsic atomic orbitals) and frontier levels are ωB97M-V's in SMD. Atoms are numbered by their lines in that point's own structure, and angles are in degrees.", "free_energies": "A free energy adds to each method's energy the zero-point and thermal terms of a rigid rotor and harmonic oscillator, with Grimme's free-rotor entropy for soft modes, at 1 mol/L. Each state is the lowest arrangement that was found for it, with no symmetry number or entropy of conformers, so values are for one bond. Changes of conformer and of hydrogen bonds, the moves of protons away from an intermediate's centre or within the reactants' and products' complexes, and a metal's uptake of water are all taken to be fast.", "barriers_and_rates": "The barrier is the largest rise in free energy along the path, from the separate reactants, their complex, or any intermediate that is reached before that rise's top. B3LYP-D4, with estimated thermal terms, judges which minima off the path are so reached. But where such a minimum seemed deep enough to raise the barrier, and its way in lay within about 30 kJ/mol of that top, ωB97M-V at 25 °C settles it for all methods. Every method's barrier is along the path that is lowest by ωB97M-V, which needn't be its own lowest. Rates are Eyring's, with no tunnelling or recrossing. The continuum is that of pure water at 25 °C at every temperature, which is a rough stand-in for a hot or concentrated bath, and its own entropy is counted in the energy. Bringing molecules together costs a gas's entropy here, so a barrier from the separate reactants probably grows too fast with temperature, by roughly 15 kJ/mol in 100 K, and these rates give no reliable activation energy."}, "known_errors": "These calculations missed their check against measurements, in every method. On 31 measured rates of molecules in water, ωB97M-V's barriers are 13 kJ/mol (17%) off on average, which is over a hundredfold in rate. It orders 49 of 53 clearly different pairs of molecules' rates rightly, but its differences are about as far off as the measured ones are large. Against 19 etch rates of Si, Ge and their compounds, each taken as one site's barrier, it's 27 kJ/mol (30%) off, and orders only 16 of 21 clear pairs rightly, so it doesn't predict selectivities. Its 22 activation energies are 30 kJ/mol (51%) too low on average. No molecule tested an oxidation, fluoride's attack on Si, or any bond of Si or Ge but Si–O, and nothing tested HfO₂, ZrO₂, a low-k film or any III–V compound but AlN. For bonds of Ge, ωB97M-V rightly makes SiGe slower than Si in TMAH, but with a barrier 40 kJ/mol (46%) too high. That of Ge in H₂O₂ is 57 (83%) too high, which wrongly makes it slower than Si there, though it really etches far faster. In our own tests, three new searches in place of the one, with an earlier and less thorough way of following them up, moved 102 barriers by 4 kJ/mol (6%) on average, 13 of them by over 10, and by at most 26. Converging and vibrating the structures again in a triple-zeta basis on every atom moved 21 smaller cases' barriers by 1.2 kJ/mol (1.4%) on average, and by at most 4. The forces leave out the grid's response. Adding it, on a finer grid, moved 34 structures' free energies by 0.3 kJ/mol on average (0.4% of a typical barrier), and by at most 3.", "separate_reactants": {"about": "The zero of every level is the cluster alone at 1 mol/L, and the etchant together with its waters at 1 mol/L, each in the continuum. The etchant's waters are arranged as in a further search, for forms with fewer hydrogen bonds, whose softer vibrations lower the free energy. ", "cluster": {"centre": "Ge2", "centre's_charge": 0.15, "centre's_neighbours": [{"atoms": "Ge2–H7", "group": "H, which leaves", "length_ang": 1.546, "bond_order": 0.97, "charge": -0.08}, {"atoms": "Ge2–Ge1", "group": "GeH₃", "length_ang": 2.437, "bond_order": 0.99, "charge": 0.28, "angle_from_the_leaving_atom": 110}, {"atoms": "Ge2–Ge3", "group": "GeH₃", "length_ang": 2.437, "bond_order": 0.99, "charge": 0.28, "angle_from_the_leaving_atom": 110}, {"atoms": "Ge2–H8", "group": "H", "length_ang": 1.546, "bond_order": 0.97, "charge": -0.08, "angle_from_the_leaving_atom": 107}], "highest_filled_eV": -9.348, "lowest_empty_eV": 1.337}, "etchant_with_its_waters": {"molecules": "HF₂⁻ + 4 H₂O", "highest_filled_eV": -11.241, "imaginary_modes_counted_as_real_per_cm": ["29i", "7i"]}}, "mechanism": "direct: no adduct of the new group was found to lie on the path", "lowest_path_found": [{"point": "the reactants' complex", "molecules": "Ge₃H₈ + HF₂⁻ + 4 H₂O", "free_energy_at_25_C_kJ_per_mol": {"ωB97M-V": 33.9, "PBE0-D3(BJ)": 31.7, "r²SCAN-D4": 29.7, "LC-ωPBE-D3(BJ)": 34.6, "ωB97M-V in C-PCM": 44.3}, "energy_without_thermal_terms_by_ωB97M-V_kJ_per_mol": -32.7, "centre": "Ge2", "centre's_charge": 0.14, "centre's_neighbours": [{"atoms": "Ge2–H4", "group": "H, which leaves", "length_ang": 1.543, "bond_order": 0.96, "charge": -0.08}, {"atoms": "Ge2–Ge1", "group": "GeH₃", "length_ang": 2.435, "bond_order": 1.0, "charge": 0.28, "angle_from_the_leaving_atom": 110}, {"atoms": "Ge2–Ge3", "group": "GeH₃", "length_ang": 2.436, "bond_order": 1.0, "charge": 0.27, "angle_from_the_leaving_atom": 110}, {"atoms": "Ge2–H14", "group": "H", "length_ang": 1.546, "bond_order": 0.97, "charge": -0.07, "angle_from_the_leaving_atom": 107}], "imaginary_modes_counted_as_real_per_cm": ["12i"]}, {"point": "saddle 1", "what": "Between the two ends of its descents, Ge2–F5 forms, Ge2–H4 breaks and H18 moves from F6 to H4.", "unstable_mode_per_cm": "535i", "that_mode_mostly_changes": ["F6–H18", "H4–H18", "Ge2–H4"], "free_energy_at_25_C_kJ_per_mol": {"ωB97M-V": 141.1, "PBE0-D3(BJ)": 140.0, "r²SCAN-D4": 127.4, "LC-ωPBE-D3(BJ)": 146.5, "ωB97M-V in C-PCM": 146.6}, "energy_without_thermal_terms_by_ωB97M-V_kJ_per_mol": 78.8, "centre": "Ge2", "centre's_charge": 0.43, "centre's_neighbours": [{"atoms": "Ge2–H4", "group": "H₂, which leaves", "length_ang": 1.944, "bond_order": 0.34, "charge": -0.23}, {"atoms": "Ge2–Ge1", "group": "GeH₃", "length_ang": 2.437, "bond_order": 0.97, "charge": 0.28, "angle_from_the_leaving_atom": 88}, {"atoms": "Ge2–Ge3", "group": "GeH₃", "length_ang": 2.44, "bond_order": 0.97, "charge": 0.29, "angle_from_the_leaving_atom": 91}, {"atoms": "Ge2–F5", "group": "F", "length_ang": 2.028, "bond_order": 0.33, "charge": -0.63, "hydrogen_bonds_accepted": 2, "angle_from_the_leaving_atom": 175}, {"atoms": "Ge2–H14", "group": "H", "length_ang": 1.542, "bond_order": 0.94, "charge": -0.08, "angle_from_the_leaving_atom": 84}], "other_changing_bonds": [{"atoms": "H4–H18", "length_ang": 0.977, "bond_order": 0.47}, {"atoms": "F6–H18", "length_ang": 1.202, "bond_order": 0.35}]}, {"point": "the products' complex", "molecules": "Ge₃H₇F₂⁻ + H₂ + 4 H₂O", "free_energy_at_25_C_kJ_per_mol": {"ωB97M-V": 25.2, "PBE0-D3(BJ)": 42.7, "r²SCAN-D4": 26.3, "LC-ωPBE-D3(BJ)": 35.2, "ωB97M-V in C-PCM": 26.8}, "energy_without_thermal_terms_by_ωB97M-V_kJ_per_mol": -21.5, "centre": "Ge2", "centre's_charge": 0.61, "centre's_neighbours": [{"atoms": "Ge2–H4", "group": "H₂, which leaves", "length_ang": 5.929, "bond_order": 0, "charge": 0.01}, {"atoms": "Ge2–Ge1", "group": "GeH₃", "length_ang": 2.437, "bond_order": 0.97, "charge": 0.25}, {"atoms": "Ge2–Ge3", "group": "GeH₃", "length_ang": 2.435, "bond_order": 0.97, "charge": 0.27}, {"atoms": "Ge2–F5", "group": "F", "length_ang": 2.135, "bond_order": 0.27, "charge": -0.65, "hydrogen_bonds_accepted": 2}, {"atoms": "Ge2–F6", "group": "F", "length_ang": 1.969, "bond_order": 0.39, "charge": -0.66, "hydrogen_bonds_accepted": 1}, {"atoms": "Ge2–H14", "group": "H", "length_ang": 1.537, "bond_order": 0.93, "charge": -0.09}]}], "barrier": {"at_25_C_kJ_per_mol": {"ωB97M-V": 141.1, "PBE0-D3(BJ)": 140.0, "r²SCAN-D4": 127.4, "LC-ωPBE-D3(BJ)": 146.5, "ωB97M-V in C-PCM": 146.6}, "range_over_the_methods_kJ_per_mol": 19.2, "that_range_as_percent_of_ωB97M-V's_barrier": 14, "by_ωB97M-V_it_runs": "from the separate reactants to saddle 1", "its_parts_by_ωB97M-V_kJ_per_mol": {"energy_in_a_vacuum": 64.8, "the_continuum": 14.0, "zero_point_energy": 2.0, "thermal_enthalpy": -1.0, "minus_T_times_entropy": 61.3}, "the_same_rise_by_the_structures'_B3LYP-D4_kJ_per_mol": 140.5}, "rates": [{"celsius": 25, "barrier_by_ωB97M-V_kJ_per_mol": 141.1, "log10_of_the_rate_per_second_with_1_mol_per_L_of_etchant": {"ωB97M-V": -11.9, "PBE0-D3(BJ)": -11.7, "r²SCAN-D4": -9.5, "LC-ωPBE-D3(BJ)": -12.9, "ωB97M-V in C-PCM": -12.9}, "log10_of_the_dilute_rate_constant_from_the_separate_reactants_by_ωB97M-V_L_per_mol_s": -11.9}, {"celsius": 80, "barrier_by_ωB97M-V_kJ_per_mol": 152.3, "log10_of_the_rate_per_second_with_1_mol_per_L_of_etchant": {"ωB97M-V": -9.7, "PBE0-D3(BJ)": -9.5, "r²SCAN-D4": -7.6, "LC-ωPBE-D3(BJ)": -10.5, "ωB97M-V in C-PCM": -10.5}}], "net_reaction": {"about": "That bond's reaction with the neutral reagent, between separate molecules in the continuum with no explicit water, each at 1 mol/L but for water, which is pure. Against eight measured equilibria, ωB97M-V's net reactions are 28 kJ/mol (109%) too favourable for the four in which HF replaces a borate's OH, and 6 (47%) off on average for the rest. Against the NBS tables (Wagman et al., J. Phys. Chem. Ref. Data 11, Suppl. 2, 1982), ωB97M-V in SMD hydrates a lone HF 14 kJ/mol (43%) too weakly, and a water 4 kJ/mol (16%) too strongly, which by itself makes the side with HF too high.", "smiles": "F + [GeH3][GeH2][GeH3] >> [F][GeH]([GeH3])[GeH3] + [H][H]", "free_energy_at_25_C_kJ_per_mol": {"ωB97M-V": -27.2, "PBE0-D3(BJ)": -18.7, "r²SCAN-D4": -31.8, "LC-ωPBE-D3(BJ)": -21.8, "CCSD(T)": -19.0, "ωB97M-V in C-PCM": -24.4}, "energy_without_thermal_terms_by_ωB97M-V_kJ_per_mol": -21.5}, "starts_in_the_search": 10230, "series": ["Ge–H, with H or GeH₃ on the centre, in which what changes is the number of GeH₃ groups on the centre", "MH–H with two M′H₃ groups, in which what changes is the elements M and M′", "GeH(GeH₃)₂–H with each etchant"], "structures_ang": {"the separate cluster": ["Ge 0.078 -1.775 1.013", "Ge -0.942 0.286 0.205", "Ge 0.616 1.564 -1.163", "H 1.325 -1.458 1.865", "H -0.905 -2.591 1.881", "H 0.518 -2.656 -0.175", "H -2.202 -0.053 -0.624", "H -1.400 1.145 1.406", "H -0.028 2.865 -1.689", "H 1.074 0.728 -2.376", "H 1.867 1.945 -0.344"], "the reactants' complex": ["Ge 1.637 0.131 -3.259", "Ge 2.171 -0.341 -0.931", "Ge 2.183 1.710 0.382", "H 1.151 -1.344 -0.353", "F -1.803 -1.683 -1.044", "F -1.761 -2.458 1.116", "O -3.520 -0.641 2.222", "O 0.076 -1.026 2.457", "O -1.435 1.264 1.885", "O -1.530 1.006 -0.888", "H 1.468 -1.165 -4.081", "H 0.326 0.937 -3.359", "H 2.762 0.968 -3.906", "H 3.563 -1.007 -0.848", "H 2.150 1.422 1.898", "H 0.974 2.597 0.027", "H 3.466 2.514 0.077", "H -1.779 -2.063 -0.029", "H -2.907 0.124 2.161", "H -2.980 -1.375 1.858", "H 0.876 -1.003 1.909", "H -0.548 -1.611 1.963", "H -0.816 0.541 2.135", "H -1.442 1.234 0.900", "H -1.602 0.031 -0.999", "H -0.681 1.240 -1.293"], "saddle 1": ["Ge -0.960 -1.737 -0.242", "Ge 1.010 -0.563 -1.068", "Ge 2.061 1.420 -0.112", "H 2.085 -1.717 0.068", "F -0.053 0.534 -2.402", "F 2.095 -1.394 2.222", "O 0.206 0.153 3.261", "O -1.454 2.339 -0.901", "O -1.880 -0.861 -3.784", "O -1.746 1.233 1.655", "H -0.918 -1.875 1.290", "H -2.256 -1.012 -0.653", "H -0.974 -3.154 -0.856", "H 1.780 -1.250 -2.214", "H 1.317 1.905 1.143", "H 2.060 2.551 -1.160", "H 3.520 1.098 0.270", "H 2.074 -1.555 1.031", "H 0.682 0.877 3.694", "H 0.913 -0.407 2.852", "H -1.496 1.915 -0.016", "H -1.210 -0.342 -3.280", "H -2.463 -1.219 -3.098", "H -0.970 1.699 -1.464", "H -2.409 0.530 1.581", "H -1.013 0.830 2.182"], "the products' complex": ["Ge 0.554 0.838 1.217", "Ge 0.502 0.325 -1.165", "Ge 2.578 0.276 -2.438", "H -2.895 0.850 3.666", "F 0.852 -1.720 -0.660", "F 0.040 2.175 -1.653", "O -2.940 -0.068 0.629", "O 3.145 -1.967 0.647", "O -2.596 2.276 -0.911", "O -1.545 -2.419 0.184", "H 0.113 -0.362 2.077", "H 1.997 1.210 1.623", "H -0.352 2.043 1.544", "H -0.781 -0.198 -1.830", "H 2.665 -1.003 -3.297", "H 3.787 0.287 -1.478", "H 2.694 1.501 -3.369", "H -1.658 2.309 -1.195", "H -2.415 -0.891 0.473", "H -2.734 0.186 1.542", "H 3.681 -1.248 0.280", "H 2.285 -1.891 0.166", "H -2.243 1.167 3.431", "H -2.668 1.439 -0.400", "H -1.449 -2.903 1.018", "H -0.618 -2.211 -0.101"]}, "run_times": ["search by a learned potential (OrbMol-v2) plus a model of solvation (26 atoms): 510 s on 32 vCPUs (AMD EPYC).", "convergence of saddles, with the descents to their ends, by B3LYP-D4 in C-PCM water, in PySCF (26 atoms): 834 s on 8 vCPUs (AMD EPYC).", "relaxation of the lowest candidates by B3LYP-D4 in C-PCM water, in PySCF, 2 runs (26 atoms): 432 to 602 s each on 8 vCPUs (AMD EPYC).", "vibrations by B3LYP-D4 in C-PCM water, in PySCF, 3 runs (26 atoms): 824 to 1,235 s each on 16 vCPUs (AMD EPYC, Intel Xeon).", "search by a learned potential (OrbMol-v2) plus a model of solvation, 3 runs (11 to 15 atoms): 69 to 422 s each on 16 vCPUs (AMD EPYC).", "relaxation of the lowest candidates by B3LYP-D4 in C-PCM water, in PySCF, 5 runs (2 to 15 atoms): 12 to 178 s each on 4 vCPUs (AMD EPYC, Intel Xeon).", "vibrations by B3LYP-D4 in C-PCM water, in PySCF, 5 runs (2 to 15 atoms): 4 to 337 s each on 4 vCPUs (AMD EPYC).", "search by a learned potential (OrbMol-v2) plus a model of solvation, 2 runs (2 atoms): 11 to 13 s each on 4 vCPUs (AMD EPYC).", "def2-TZVPD single points in PySCF, in four functionals in SMD water, and in ωB97M-V also in C-PCM and a vacuum, 8 runs (2 to 26 atoms): 5 to 1,032 s each on 4 vCPUs (AMD EPYC, Intel Xeon)."]}